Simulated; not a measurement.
{"formula": "CsKTiS3", "space_group": "C2/c", "property": "refractive index and optical absorption", "method": {"name": "r²SCAN+rVV10 by independent particles, moved to HSE06's gap, without excitons, local fields, phonons or spin–orbit coupling", "program": "dft", "known_error": "In our tests on 54 crystals with direct gaps over 1.2 eV, it missed the refractive index measured below the gap by 3% on average, while Abbe numbers were about a quarter too high, and absorption near the edge was often only half the measured."}, "notes": ["The onsets share the error of HSE06's gap. In our tests on 150 semiconductors to which it gave 1 to 4 eV, HSE06 missed the measured gap by 0.3 eV on average, and was up to about 1 eV too narrow in ionic ones.", "Coordinates of k are in the reciprocal axes of the conventional cell.", "The remaining notes are on the crystal's structure and ground state.", "The gap in r²SCAN+rVV10 is typically 20 to 30% too narrow, by our tests."], "structure": {"cell": {"a": 7.304, "b": 14.487, "c": 6.673, "beta": 103.26}, "sites": [["Cs", "4e", 0, 0.2567, 0.25], ["K", "4e", 0, 0.5919, 0.25], ["Ti", "4e", 0, 0.9554, 0.25], ["S", "4e", 0, 0.8013, 0.25], ["S", "8f", 0.2096, 0.0392, 0.5012]], "relaxed_in": "r²SCAN+rVV10", "starting_structure": "a calculated one from the Alexandria database"}, "values": {"refractive_index_at_long_wavelengths": 2.22, "electronic_permittivity": 4.92, "refractive_index_at_589_nm": 2.46, "refractive_index_at_589_nm_by_polarisation": {"nearly perpendicular to the bc plane": 2.21, "along b": 2.46, "at 3° from c": 2.68}, "birefringence_at_long_wavelengths": 0.255, "birefringence_at_589_nm": 0.467, "abbe_number": null, "onset_of_direct_absorption_at_1_per_μm_eV": 2.37, "onset_above_band_gap_eV": 0.0, "onset_of_direct_absorption_at_10_per_μm_eV": 2.91, "direct_absorption_at_589_nm_per_μm": 0, "efficiency_of_an_ideal_solar_cell_0.5_μm_thick_by_direct_absorption_percent": 15.0}, "ground_state": {"method": "r²SCAN+rVV10", "program": "dft", "energy_above_hull_meV_per_atom": 32, "magnetic_order": "none"}, "notes_on_the_results": {"notes": ["Every transition is moved up by 0.76 eV, which makes the least direct gap 2.37 eV, as in HSE06. That is also its band gap.", "The transition across r²SCAN+rVV10's least direct gap, at the zone-boundary point k = (0, 1, 0), is weak: its Kane energy 2|p|²/m is 0.44 eV, as a mean over polarisations. The first transition at that point whose mean Kane energy is 1 eV or more lies 1.46 eV higher.", "Some polarisation reaches 1 per μm at 2.37 eV, and at 2.75 eV all of them do, a spread of 0.38 eV. The first polarisation lies at 29° from c and the last along b, 90° apart.", "Up to 9 eV, the mean ε₂, smoothed by 0.1 eV, has 5 peaks, of which the lowest in energy and the most prominent are 4.8 at 3.3 eV, 5.1 at 5.0 eV, 4.0 at 5.7 eV and 5.2 at 7.0 eV.", "The mean index rises by 0.2352 from 656 to 486 nm, for an Abbe number of 6.2, which doesn't count, since the crystal absorbs at or near those wavelengths.", "Sunlight (AM1.5G) offers 7.9 mA/cm² above the band gap of 2.37 eV, of which a film 500 nm thick on a mirror, with no reflection at its front, absorbs 7.9. With only the radiative loss of a perfect absorber with that gap, a film's efficiency would be 15.0%."]}, "run_times": {"this_property": ["HSE06 single point with band energies (12 atoms, 32 k-points, bands at 2 k-points): 22 s on 16 vCPUs (Intel Xeon).", "r²SCAN+rVV10 single point with independent-particle optics (12 atoms, 60 k-points, 119 bands, k·p interpolation between the k-points): 1.7 min on 4 vCPUs (Intel Xeon).", "r²SCAN+rVV10 single point with independent-particle optics (12 atoms, 60 k-points, 1 k-point for the optics, 33 empty bands): 72 s on 4 vCPUs (Intel Xeon).", "Together these used 17 vCPU-minutes."]}}